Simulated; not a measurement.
{"formula": "Pb2TiVO6", "space_group": "I4mm", "property": "band gap", "method": {"name": "HSE06, without phonons or spin–orbit coupling, but for the values that name the coupling", "program": "dft", "known_error": "In our tests on seven magnetic oxides of Ti or V, HSE06's gap was 0.9 to 2.2 eV wider than the measured one."}, "notes": ["Whether the gap is direct is judged in the zone of the magnetic cell, which is twice as large as the crystal's primitive cell and folds its bands.", "Excitations within a partly filled d shell can absorb light far below this gap.", "That is with the moments along c, and is only an estimate, since a magnet's band edges may be other states in the two methods.", "The remaining notes are on the crystal's structure and ground state.", "r²SCAN+U can choose the wrong magnetic order, or give one to a crystal that really has none.", "A U can give moments to a compound with one d electron that really has none, as it does the metal SrVO₃, and VO₂, whose ions really pair."], "structure": {"cell": {"a": 5.393, "c": 9.279}, "sites": [["Pb", "4b", 0, 0.5, 0], ["Ti", "2a", 0, 0, 0.2208], ["V", "2a", 0, 0, 0.7206], ["O", "2a", 0, 0, 0.4069], ["O", "2a", 0, 0, 0.8993], ["O", "8c", 0.2489, 0.2489, 0.6627]], "relaxed_in": "r²SCAN+U (U = 1.4 eV on Ti and 1 eV on V)", "starting_structure": "a calculated one from the Alexandria database"}, "values": {"band_gap_eV": 3.34, "gap_type": "indirect, but nearly direct", "least_direct_gap_eV": 3.36, "band_gap_with_spin_orbit_eV": 3.31, "sizes_of_the_largest_moments_within_atomic_spheres_μB": {"V": 0.71}}, "ground_state": {"method": "r²SCAN+U", "program": "dft", "energy_above_hull_meV_per_atom": 8, "band_gap_eV": 1.84, "band_gap_with_spin_orbit_eV": 1.81, "magnetic_order": "antiferromagnetic"}, "notes_on_the_results": {"notes": ["The gap with spin–orbit coupling is HSE06's, less the 0.03 eV that the coupling takes from the gap in r²SCAN+U on this structure."]}, "run_times": {"this_property": ["HSE06 single point with band energies (20 atoms, 32 k-points, bands at 1 k-point, spin-polarised): 44 s on 16 vCPUs (AMD EPYC)."]}}